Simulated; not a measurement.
{"title": "First ligand exchange, on TiN(111), with a full layer of O in the places of the next N, and H on one O in three: SiMe₃(NMe₂) binds at O–H and loses NMe₂ as HNMe₂", "sort": "first ligand exchange", "process": "Steps of this sort occur in an inhibitor's adsorption for area-selective deposition. These molecules and this surface are one of many combinations that were calculated for comparison, and need not be a working process.", "equation": "O–H* + SiMe₃(NMe₂) → O–SiMe₃* + HNMe₂", "notation": "A star marks what is bound to the surface. Me is methyl and NMe₂ is dimethylamido.", "surface": "TiN(111), with a full layer of O in the places of the next N, and H on one O in three", "molecules": ["SiMe₃(NMe₂), (dimethylamino)trimethylsilane (DMATMS)", "HNMe₂, dimethylamine"], "series": [{"series": "on several surfaces: SiMe₃(NMe₂) binds at X–H and loses NMe₂ as HNMe₂", "what_changes": "the surface", "here": "TiN(111), with a full layer of O in the places of the next N, and H on one O in three"}], "method": {"slab": "The slab was cut from the bulk crystal, with 7 atomic layers, of which 4 are Ti. The lowest 3 are held at the bulk's places. A held layer of O covers its back. The cell has r²SCAN+rVV10's own lattice constants. The full, ordered layer is an idealised ending. For this record DFT relaxed all but the 48 held atoms of the slab's 112 (Ti₄₈N₃₆H₄O₂₄), in a periodic cell of 10.35 by 10.35 Å at 120° (0.93 nm²) that is 27.5 Å high.", "dft": "Plane-wave PAW DFT in our DFT code, with a cutoff of 540 eV (around which the plane waves fade out), a 3×3 mesh of k-points shifted from Γ by 0.5 and 0.5 of a step, Gaussian smearing of 0.2 eV and a dipole correction. Each gas is one molecule in a box, at the same cutoff. Structures were converged on r²SCAN+rVV10's own forces, to 0.03 eV/Å unless a doubt says otherwise, by our optimiser, in which a learned potential only chooses the next point. Each energy is then a single point with a search for lower electronic states, magnetic ones included. The values in rev-vdW-DF2 and RPBE are such single points on r²SCAN+rVV10's structures, and not those methods' own minima or saddles. RPBE has no dispersion term, so can put a state that dispersion binds, as it does a large adsorbed molecule, far too high.", "search": "Paths were searched with the potential PET-MAD (PET-MAD-S 1.6, learned from r²SCAN without spin), with D3(BJ) added. From 2 choices of reacting atoms it relaxed 160 poses with the bonds half made, tried to climb from 11 of them to saddles, and drove the bonds from 20 other starts, and found 20 paths, repeats included. The choices were of these sorts: at an OH bonded to three Ti, with that group's own hydrogen; at an O atom bonded to three Ti, with the proton of a neighbour, an OH bonded to three Ti. A second learned potential made 71 further searches for saddles and relaxed 200 poses of the adsorbed gas. 2 of the lowest paths were then tried in DFT. The record gives one that runs downhill from the gas if there is one, and otherwise the lowest, preferring those without side reactions. Each saddle has a negative curvature in DFT, and was followed down on both sides. A lower path, or another reaction altogether, may exist. Any barrier between the gas and the path's start wasn't searched for in DFT.", "zero_point_terms": "They are harmonic, from the vibrations of 15 atoms at and around the reacting bonds, with all the others held. Each is for r²SCAN+rVV10's own states, and needn't suit a method whose value is between others. None is given for a value whose free molecule isn't wholly among those atoms. ", "warnings": "The optimiser's points go through the program's interface for dynamics, which can warn of a trajectory's energy whenever the search jumps to an unrelated structure. A real change of electronic state at a given structure shows against its single point, and is then listed as a doubt."}, "known_errors": ["This sort of step missed our check against measurements. Against 4 measured apparent activation energies, of silanes with silica's OH and of water with Al–CH₃, with zero-point terms added, r²SCAN+rVV10 was off by 0.27 eV on average (31% of their mean size), and too low in 2. On the same structures the error was 0.26 eV (30%) in HSE06-D3(BJ), 0.28 eV (33%) in rev-vdW-DF2, 0.48 eV (56%) in RPBE. Of 5 differences over 0.3 eV between those cases, r²SCAN+rVV10 had the right sign in 3, and was off by 0.45 eV (55%) on average. One reference was measured in supercritical CO₂, and one is our slope through two measured rates. No barrier of a metal precursor, or on a nitride, was checked. As a rough test of energies, one molecule's ligand exchanges in r²SCAN+rVV10 released this share of a whole cycle's measured heat, which includes the film's condensation: 72% for Al₂O₃.", "In 97 random steps of this kind, searched with one potential, a second search with twice the tries found a path more than 0.1 eV lower, or one with no barrier, in 16, where barriers averaged 0.9 eV. Three slower ones hadn't ended, and neither search can find a mechanism that wasn't among its routes.", "On our structures, mostly of non-metals, VASP's single points repeated 133 of r²SCAN+rVV10's barriers to 0.008 eV on average (1% of their mean size), and 159 reaction energies to 0.012 eV (1%). A finer k-mesh moved such values by under 0.01 eV on average (under 1%), and by 0.17 eV at most.", "Energies are electronic ones, extrapolated to no smearing, with no zero-point, thermal or entropy terms and no spin–orbit coupling. They hold for this slab and coverage, and the slab's size wasn't varied for this case."], "doubts": ["Some of these results are doubtful; see the notes after them."], "reacting_bonds": {"site_and_mechanism": "at an O atom bonded to three Ti, with the proton of a neighbour, an OH bonded to three Ti", "bonds_to_form": ["H94–N127", "Si113–O95"], "bonds_to_break": ["O93–H94"], "bonds_free_to_break_or_stay": ["Si113–N127"]}, "outcome": "One saddle was found on the path.", "values": [{"quantity": "barrier, for a later part of the step", "definition": "The energy of the saddle less that of intermediate 1. In RPBE, another of the path's saddles or minima gives a larger value, which is the one given.", "eV": {"r²SCAN+rVV10": 1.46, "rev-vdW-DF2": 1.49, "RPBE": 1.92}, "agreement": "The slab's 2 methods with dispersion span 0.03 eV, or 2% of r²SCAN+rVV10's value.", "zero_point_term_to_add_eV": {"r²SCAN+rVV10": 0.02}}, {"quantity": "saddle's energy from the gas, for a later part of the step", "definition": "The energy of the saddle less that of the reactants apart. It's negative where the saddle lies below the gas's level.", "eV": {"r²SCAN+rVV10": 0.22, "rev-vdW-DF2": 0.33, "RPBE": 1.97}, "agreement": "The slab's 2 methods with dispersion agree on the sign, and span 0.11 eV, or 50% of r²SCAN+rVV10's value. RPBE, without dispersion, has the same sign as r²SCAN+rVV10."}, {"quantity": "reverse barrier, for a part of the step", "definition": "The energy of the saddle less that of the path's end.", "eV": {"r²SCAN+rVV10": 1.54, "rev-vdW-DF2": 1.48, "RPBE": 1.78}, "agreement": "The slab's 2 methods with dispersion span 0.06 eV, or 4% of r²SCAN+rVV10's value.", "zero_point_term_to_add_eV": {"r²SCAN+rVV10": -0.01}}, {"quantity": "largest rise", "definition": "Each method's own largest rise from one state to a later one, between the reactants and the products, among the states that it calculated. In r²SCAN+rVV10 it's from intermediate 1 to the saddle.", "eV": {"r²SCAN+rVV10": 1.46, "rev-vdW-DF2": 1.49, "RPBE": 1.97}, "agreement": "The slab's 2 methods with dispersion span 0.03 eV, or 2% of r²SCAN+rVV10's value.", "zero_point_term_to_add_eV": {"r²SCAN+rVV10": 0.02}}, {"quantity": "adsorption energy", "definition": "The energy of the adsorbed complex less that of the reactants apart. It's negative where the gas binds, before it reacts. Only places near the reacting sites were searched.", "eV": {"r²SCAN+rVV10": -1.21, "rev-vdW-DF2": -1.12, "RPBE": 0.05}, "agreement": "The slab's 2 methods with dispersion agree on the sign, and span 0.09 eV, or 7% of r²SCAN+rVV10's value. RPBE, without dispersion, has the opposite sign to r²SCAN+rVV10."}, {"quantity": "reaction energy", "definition": "The energy of the products apart less that of the reactants apart. It's negative where the step releases energy. The surface after was relaxed from this path's end, and may not be in its lowest form.", "eV": {"r²SCAN+rVV10": -0.77, "rev-vdW-DF2": -0.66, "RPBE": 0.0}, "agreement": "The slab's 2 methods with dispersion agree on the sign, and span 0.11 eV, or 14% of r²SCAN+rVV10's value."}, {"quantity": "reaction energy to the lowest product found", "definition": "The same equation's energy, to the lowest product of a separate search over sites and conformers, which a learned potential proposed and DFT relaxed. No path to that product was calculated. This case's series take this value. Its route or site, before it relaxed: at an OH bonded to three Ti, with that group's own hydrogen. In it O93 is bonded to Si113, Ti82, Ti83 and Ti79; Si113 is bonded to O93, C118, C114 and C122.", "eV": {"r²SCAN+rVV10": -0.92, "rev-vdW-DF2": -0.85, "RPBE": -0.2}, "agreement": "The slab's 2 methods with dispersion agree on the sign, and span 0.07 eV, or 8% of r²SCAN+rVV10's value. RPBE, without dispersion, has the same sign as r²SCAN+rVV10."}, {"quantity": "reaction energy before anything leaves", "definition": "The energy of the path's end less that of the reactants apart.", "eV": {"r²SCAN+rVV10": -1.32, "rev-vdW-DF2": -1.15, "RPBE": 0.19}, "agreement": "The slab's 2 methods with dispersion agree on the sign, and span 0.17 eV, or 13% of r²SCAN+rVV10's value. RPBE, without dispersion, has the opposite sign to r²SCAN+rVV10."}, {"quantity": "desorption energy of what leaves", "definition": "The energy of the products apart less that of the path's end. It includes the surface's relaxation afterwards, and no barrier to it was searched for.", "eV": {"r²SCAN+rVV10": 0.55, "rev-vdW-DF2": 0.49, "RPBE": -0.19}, "agreement": "The slab's 2 methods with dispersion agree on the sign, and span 0.06 eV, or 11% of r²SCAN+rVV10's value. RPBE, without dispersion, has the opposite sign to r²SCAN+rVV10."}], "notes": ["Where two minima follow each other on the path, the saddle between them wasn't located. They can differ in conformation or in bonding.", "No rate is given, since the barrier or the vibrations that were calculated don't support one."], "states": {"about": "All of these are r²SCAN+rVV10's, unless a key names another method. An atom's number is its place in the cell, and a bonded neighbour is any atom within about 1.3 times the sum of the covalent radii, which at a saddle can be a mere contact. Energies count from the surface before the step, with any arriving gas far away. An imaginary wavenumber is from DFT's curvature along a direction that the optimiser's model gave, so its size is a lower limit. Stiff vibrations are the harmonic ones above 1300 cm⁻¹, of the atoms around the reacting bonds alone. Where a molecule has no bound empty level, its LUMO is a state of its box. The dipole is the whole cell's, and is positive where its positive end is on top.", "in_order": [{"state": "the surface before the step", "is": "a minimum", "lengths_Å": {"O93–H94": 0.96}, "stiff_vibrations_per_cm": [3809], "bonded_neighbours_Å": {"O93": "H94 0.96, Ti83 2.13, Ti82 2.13, Ti79 2.13", "H94": "O93 0.96", "O95": "Ti80 1.97, Ti83 1.97, Ti75 1.97"}, "bader_charges_e": {"O93": -1.31, "H94": 0.61, "O95": -1.23}, "work_function_eV": 3.53, "dipole_e_Å": 1.23}, {"state": "the arriving gas", "is": "a molecule of SiC₅H₁₅N", "lengths_Å": {"Si113–N127": 1.73}, "bonded_neighbours_Å": {"Si113": "N127 1.73, C118 1.87, C114 1.87, C122 1.88", "N127": "C128 1.45, C126 1.45, Si113 1.73"}, "bader_charges_e": {"Si113": 3.02, "N127": -1.51}, "homo_lumo_gap_eV": {"r²SCAN+rVV10": 4.76}}, {"state": "the adsorbed complex", "is": "a minimum off the path, the lowest that was found with the gas whole, which may lie at another site", "energy_eV": -1.21, "lengths_Å": {"Si113–N127": 1.79, "N127–H94": 1.48, "C128–H94": 2.27}, "stiff_vibrations_per_cm": [1305, 1317, 1785], "bonded_neighbours_Å": {"H94": "O93 1.08", "Si113": "N127 1.79, C118 1.86, C114 1.86, C122 1.87", "N127": "C128 1.47, C126 1.47, Si113 1.79", "C128": "H132 1.09, H134 1.09, H133 1.10, N127 1.47"}, "bader_charges_e": {"H94": 0.61, "Si113": 2.99, "N127": -1.45, "C128": 0.34, "sum over the atoms from the gas": 0.13}, "work_function_eV": 2.88, "dipole_e_Å": 1.56}, {"state": "the path's start", "is": "a minimum", "energy_eV": -1.23, "lengths_Å": {"H94–N127": 1.11, "Si113–O95": 3.61, "O93–H94": 1.44, "Si113–N127": 1.84}}, {"state": "intermediate 1", "is": "a minimum", "energy_eV": -1.24, "lengths_Å": {"H94–N127": 1.11, "Si113–O95": 3.64, "O93–H94": 1.44, "Si113–N127": 1.84}, "stiff_vibrations_per_cm": [1406, 1537, 2010], "bonded_neighbours_Å": {"O93": "Ti83 2.03, Ti79 2.03, Ti82 2.04", "H94": "N127 1.11", "O95": "Ti75 1.98, Ti80 1.98, Ti83 1.99", "Si113": "N127 1.84, C118 1.85, C114 1.86, C122 1.87", "N127": "H94 1.11, C126 1.49, C128 1.49, Si113 1.84"}, "bader_charges_e": {"O93": -1.3, "H94": 0.54, "O95": -1.25, "Si113": 2.98, "N127": -1.41}, "work_function_eV": 1.98, "dipole_e_Å": 2.02}, {"state": "the saddle", "is": "a saddle", "energy_eV": 0.22, "lengths_Å": {"H94–N127": 1.02, "Si113–O95": 1.97, "O93–H94": 1.79, "Si113–N127": 2.07}, "angles_deg": {"O93–H94–N127": 138, "Si113–N127–H94": 106, "N127–Si113–O95": 84}, "imaginary_wavenumber_per_cm": 78, "stiff_vibrations_per_cm": [1409, 3423], "bonded_neighbours_Å": {"O93": "Ti82 1.94, Ti79 1.98, Ti83 1.99", "H94": "N127 1.02", "O95": "Si113 1.97, Ti83 2.17, Ti75 2.18, Ti80 2.19", "Si113": "C118 1.89, C114 1.93, C122 1.94, O95 1.97, N127 2.07", "N127": "H94 1.02, C128 1.48, C126 1.49, Si113 2.07"}, "bader_charges_e": {"O93": -1.25, "H94": 0.45, "O95": -1.45, "Si113": 2.96, "N127": -1.22}, "work_function_eV": 3.35, "dipole_e_Å": 1.32}, {"state": "intermediate 2", "is": "a minimum", "energy_eV": -1.29, "lengths_Å": {"H94–N127": 1.01, "Si113–O95": 1.71, "O93–H94": 2.92, "Si113–N127": 4.08}, "stiff_vibrations_per_cm": [1487, 3497], "bonded_neighbours_Å": {"O93": "Ti82 1.95, Ti79 1.97, Ti83 1.99", "H94": "N127 1.01", "O95": "Si113 1.71, Ti80 2.16, Ti75 2.16, Ti83 2.17", "Si113": "O95 1.71, C122 1.85, C118 1.87, C114 1.87", "N127": "H94 1.01, C128 1.45, C126 1.45"}, "bader_charges_e": {"O93": -1.23, "H94": 0.37, "O95": -1.54, "Si113": 3.02, "N127": -1.03}, "work_function_eV": 3.63, "dipole_e_Å": 1.18}, {"state": "the path's end", "is": "a minimum", "energy_eV": -1.32, "lengths_Å": {"H94–N127": 1.01, "Si113–O95": 1.71, "O93–H94": 3.86, "Si113–N127": 4.46}, "stiff_vibrations_per_cm": [1495, 3484], "bonded_neighbours_Å": {"O93": "Ti82 1.95, Ti79 1.95, Ti83 1.98", "H94": "N127 1.01", "O95": "Si113 1.71, Ti80 2.17, Ti75 2.17, Ti83 2.17", "Si113": "O95 1.71, C122 1.85, C118 1.87, C114 1.87", "N127": "H94 1.01, C128 1.45, C126 1.45"}, "bader_charges_e": {"O93": -1.22, "H94": 0.39, "O95": -1.55, "Si113": 3.03, "N127": -1.08}, "work_function_eV": 3.57, "dipole_e_Å": 1.21}, {"state": "the surface after the step", "is": "a minimum", "lengths_Å": {"Si113–O95": 1.7}, "bonded_neighbours_Å": {"O93": "Ti82 1.95, Ti79 1.95, Ti83 1.98", "O95": "Si113 1.70, Ti80 2.16, Ti75 2.17, Ti83 2.18", "Si113": "O95 1.70, C122 1.85, C114 1.87, C118 1.87"}, "bader_charges_e": {"O93": -1.22, "O95": -1.55, "Si113": 3.03}, "work_function_eV": 3.37, "dipole_e_Å": 1.31}, {"state": "the leaving gas", "is": "a molecule of C₂H₇N", "lengths_Å": {"H94–N127": 1.01}, "stiff_vibrations_per_cm": [1477, 3516], "bonded_neighbours_Å": {"H94": "N127 1.01", "N127": "H94 1.01, C128 1.45, C126 1.45"}, "bader_charges_e": {"H94": 0.34, "N127": -1.03}, "homo_lumo_gap_eV": {"r²SCAN+rVV10": 5.14}}]}, "structures": {"about": "Positions in Å of the reacting groups and the atoms that hold them, with the vacuum along +z. The slab is periodic in its plane, so two bonded atoms may be printed a cell apart. The minima and saddles are r²SCAN+rVV10's.", "the path's start": "Ti75 3.36 11.94 14.25; Ti79 0.84 7.47 14.26; Ti80 0.90 10.39 14.23; Ti82 3.46 5.96 14.27; Ti83 3.46 8.98 14.25; O93 2.58 7.48 15.30; H94 2.56 7.68 16.72; O95 2.59 10.44 15.29; Si113 2.63 9.20 18.67; C114 4.25 9.98 18.23; H115 4.48 9.84 17.17; H116 4.18 11.05 18.44; H117 5.08 9.57 18.82; C118 1.14 10.16 18.13; H119 0.72 9.77 17.20; H120 1.45 11.19 17.94; H121 0.35 10.16 18.89; C122 2.54 8.82 20.50; H123 1.60 8.34 20.79; H124 2.60 9.77 21.05; H125 3.37 8.20 20.85; C126 3.76 6.72 18.07; N127 2.57 7.56 17.83; C128 1.32 6.80 18.10; H129 4.64 7.24 17.70; H130 3.66 5.80 17.49; H131 3.86 6.48 19.13; H132 0.46 7.43 17.88; H133 1.30 6.48 19.14; H134 1.29 5.94 17.43", "the saddle": "Ti75 3.37 11.92 14.27; Ti79 0.83 7.45 14.25; Ti80 0.92 10.39 14.28; Ti82 3.45 5.97 14.29; Ti83 3.46 8.98 14.29; O93 2.57 7.45 15.20; H94 1.86 8.37 16.55; O95 2.61 10.43 15.67; Si113 2.59 10.56 17.63; C114 3.64 12.18 17.69; H115 4.69 11.97 17.95; H116 3.56 12.91 16.90; H117 3.24 12.67 18.59; C118 0.87 11.20 18.06; H119 0.04 10.69 17.56; H120 0.82 12.28 17.88; H121 0.70 11.07 19.13; C122 3.41 10.07 19.32; H123 2.87 9.32 19.91; H124 3.48 10.97 19.93; H125 4.43 9.70 19.19; C126 3.18 7.62 17.84; N127 2.08 8.56 17.53; C128 0.88 8.17 18.30; H129 4.09 7.93 17.32; H130 2.91 6.62 17.48; H131 3.36 7.59 18.91; H132 0.00 8.65 17.87; H133 0.99 8.46 19.34; H134 0.74 7.09 18.23", "the path's end": "Ti75 3.40 11.97 14.22; Ti79 0.85 7.47 14.31; Ti80 0.86 10.39 14.22; Ti82 3.45 5.97 14.33; Ti83 3.48 8.92 14.26; O93 2.57 7.46 15.23; H94 -0.70 8.12 17.16; O95 2.59 10.44 15.53; Si113 2.60 10.34 17.23; C114 3.95 11.42 17.96; H115 4.95 11.00 17.82; H116 3.90 12.46 17.62; H117 3.79 11.44 19.05; C118 1.00 10.98 17.96; H119 0.12 10.47 17.55; H120 0.91 12.07 17.89; H121 1.02 10.74 19.03; C122 2.87 8.61 17.86; H123 2.03 7.95 17.65; H124 2.98 8.69 18.95; H125 3.78 8.16 17.46; C126 -1.18 6.52 18.35; N127 -1.06 7.94 18.09; C128 -2.26 8.69 18.37; H129 -0.26 6.01 18.05; H130 -2.02 6.03 17.81; H131 -1.34 6.35 19.41; H132 -2.16 9.71 17.99; H133 -2.43 8.74 19.45; H134 -3.19 8.27 17.93"}, "notes_on_the_results": {"doubts": ["At the path's start O93–H94 parted already. No saddle was located for that, and one may lie higher."]}, "run_times": ["search for the step's paths with the learned potential PET-MAD and D3(BJ) (134 atoms): 2,414 s on 16 vCPUs (AMD EPYC).", "first guesses at the step's saddles with the learned potential PET-MAD and D3(BJ) (134 atoms): 465 s on 16 vCPUs (AMD EPYC).", "searches for saddles and their ends with a learned potential, and not DFT, 2 runs (134 atoms): 4 to 51 s each on one shared H100.", "relaxations with a learned potential, and not DFT, 2 runs (124 to 134 atoms): 14 to 28 s each on one shared H100.", "checks of the proposed structures with the learned potential PET-MAD and D3(BJ), 2 runs (134 atoms): 50 to 65 s each on 8 vCPUs (AMD EPYC).", "r²SCAN+rVV10 relaxation in our DFT code, with the learned potential PET-MAD choosing the steps, 7 runs (112 to 134 atoms): 165 to 571 s each on 16 vCPUs (AMD EPYC, AMD EPYC 9755, Intel Xeon).", "r²SCAN+rVV10 single point in our DFT code, with a search for lower electronic states, 12 runs (112 to 134 atoms): 606 to 1,681 s each on 16 vCPUs (AMD EPYC, Intel Xeon).", "r²SCAN+rVV10 relaxation of a molecule in our DFT code, with the learned potential PET-MAD choosing the steps, 3 runs (10 to 22 atoms): 21 to 59 s each on 8 vCPUs (AMD EPYC, AMD EPYC 9755).", "r²SCAN+rVV10 single point of a molecule in our DFT code, with a search for lower electronic states, 3 runs (10 to 22 atoms): 19 to 52 s each on 8 vCPUs (AMD EPYC, AMD EPYC 9755).", "r²SCAN+rVV10 search for saddles and their ends in our DFT code, with the learned potential PET-MAD choosing the steps (134 atoms): 18,779 s on 16 vCPUs (AMD EPYC).", "search for the lowest product with the learned potential PET-MAD and D3(BJ) (134 atoms): 366 s on 16 vCPUs (AMD EPYC).", "rev-vdW-DF2 single point in our DFT code, with a search for lower electronic states, 3 runs (112 to 134 atoms): 526 to 787 s each on 16 vCPUs (AMD EPYC, Intel Xeon).", "RPBE single point in our DFT code, with a search for lower electronic states, 3 runs (112 to 134 atoms): 374 to 759 s each on 16 vCPUs (AMD EPYC, Intel Xeon).", "rev-vdW-DF2 single point of a molecule in our DFT code, with a search for lower electronic states, 2 runs (10 to 22 atoms): 30 to 41 s each on 8 vCPUs (AMD EPYC, AMD EPYC 9755).", "RPBE single point of a molecule in our DFT code, with a search for lower electronic states, 2 runs (10 to 22 atoms): 15 to 18 s each on 8 vCPUs (AMD EPYC, AMD EPYC 9755).", "rev-vdW-DF2 single points on 5 structures in our DFT code, with a search for lower electronic states (134 atoms): 3,404 s on 16 vCPUs (AMD EPYC 9755).", "RPBE single points on 5 structures in our DFT code, with a search for lower electronic states (134 atoms): 3,932 s on 16 vCPUs (Intel Xeon).", "r²SCAN+rVV10 force constants by finite differences in our DFT code, 7 runs (112 to 134 atoms): 1,773 to 6,233 s each on 16 vCPUs (AMD EPYC, Intel Xeon).", "r²SCAN+rVV10 force constants by finite differences in our DFT code, 2 runs (10 to 22 atoms): 215 to 278 s each on 8 vCPUs (AMD EPYC, AMD EPYC 9755)."]}